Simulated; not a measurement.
{"formula": "LaNi2Al", "space_group": "Pmma", "property": "optical response and colour of a metal", "method": {"name": "r²SCAN", "program": "dft", "known_error": "In our tests on 21 metals, its reflectance near 633 nm missed the measured one by 4 percentage points in the median, but by 19 to 28 in copper, TiN and AuAl₂, and in an earlier test by 38 in VN."}, "notes": ["The spectrum is that of independent particles, without local fields or spin–orbit coupling. The free electrons' damping isn't calculated, but taken as 0.1 eV. The transitions between bands are smeared by 0.1 eV, and their lifetimes, which would smooth peaks and dips, are left out.", "A reflectance is a flat surface's at normal incidence, and the colour is that of its mirror reflection in daylight. They and ε are means over polarisations. The film is free-standing and has that mean ε, and the sunlight is AM1.5G. The sphere is far smaller than the wavelength, and a value for a range is a mean over photon energy.", "r²SCAN misplaces the f levels of La, so the transitions from or to them are unreliable.", "The lowest plasmon is taken as the first energy at which ε₁ rises through zero with an ε₂ under 2, or under 5 if that zero is sharp. The strongest peak of energy loss can lie far higher. Over 8 eV ε₁ often grazes zero, so the plasmon can be many eV wide, and another zero could have counted. Its energy hasn't been tested against measurement."], "values": {"unscreened_plasma_energy_of_free_electrons_eV": 3.72, "least_unscreened_plasma_energy_over_polarisations_eV": 3.42, "polarisation_of_plasmon_and_onset": "along b", "lowest_plasmon_eV": 12.43, "interband_onset_eV": null, "reflectance_percent": {"450 nm": 52, "550 nm": 52, "633 nm": 54, "650 nm": 54}, "permittivity_at_633_nm": {"ε1": -2.9, "ε2": 16}, "interband_ε2": {"0.5 eV": 83, "0.75 eV": 63, "1 eV": 38, "1.25 eV": 31, "1.5 eV": 24, "2 eV": 16, "3 eV": 13, "5 eV": 6.7}, "plasmonic_quality_−ε1/ε2_at_633_nm": 0.18, "colour_CIELAB": {"L*": 78, "a*": 1, "b*": 1, "C*": 1}, "sunlight_absorbed_by_an_opaque_piece_percent": 39, "daylight_through_a_10_nm_film_percent": 28, "width_of_hyperbolic_range_eV": 0.0, "absorption_of_a_small_sphere_in_water_um2_per_um3": {"400 to 700 nm": 18, "700 to 1350 nm": 5.4}, "mean_interband_ε2_from_800_to_2500_nm": 46}, "structure": {"cell": {"a": 5.219, "b": 4.058, "c": 6.774}, "sites": [["La", "2e", 0.25, 0, 0.2938], ["Ni", "2b", 0, 0.5, 0], ["Ni", "2e", 0.25, 0, 0.88], ["Al", "2f", 0.25, 0.5, 0.6879]], "relaxed_in": "r²SCAN", "starting_structure": "a calculated one from the Alexandria database"}, "ground_state": {"method": "r²SCAN", "program": "dft", "energy_above_hull_meV_per_atom": 53, "magnetic_order": "none"}, "notes_on_the_results": {"notes": ["The free electrons' plasma energy is 3.72 eV (3.8 along a, 3.9 along b and 3.4 along c). The plasmon is given for light polarised along b, where the crystal conducts best. With the transitions between bands, the lowest plasmon lies at 12.43 eV, where that polarisation's ε₁ rises through zero and ε₂, with the free electrons' part, is 0.86.", "For light polarised along b, the ε₂ of the transitions between bands is already over 1 at 0.3 eV, the lowest energy that is looked at, so no onset is given. A clear window, in which it stays under 1 just above the plasmon, is looked for only where the plasmon lies under 5 eV.", "At 633 nm, by axis, ε is −5.4 + 19i along a, −5.4 + 16i along b and 2.0 + 14i along c. Depending on the polarisation, it reflects 59% along a, 58% along b and 46% along c, a contrast of 13 points.", "The absorption of a small sphere of it in water has no strong, clear peak between 0.5 and 5 eV, but rises to 79 μm² per μm³ by 5 eV. The sphere's plasmon needs ε₁ near −3.5 and a small ε₂.", "From 1.86 eV to 2.82 eV, ε₁ is negative for one polarisation and positive for another, and that is the widest of several such stretches. But to count as hyperbolic it has to be larger in size than ε₂ in both, and no such range is 0.05 eV wide. Within that stretch it comes nearest at 2.32 eV, where ε is −4.1 + 17i along a, −4.0 + 15i along b and 4.1 + 16i along c.", "The remaining notes are on the crystal's structure and ground state.", "The crystal lies 53 meV per atom above another structure of this formula, one from Alexandria in space group R-3m."]}, "run_times": {"this_property": ["r²SCAN single point with independent-particle optics (8 atoms, 420 k-points, 210-point k-mesh for the optics, 139 bands, k·p interpolation between the k-points): 55 s on 4 vCPUs (AMD EPYC)."]}}